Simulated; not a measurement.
{"formula": "LiCuFeO4", "space_group": "Imma", "property": "band gap", "method": {"name": "HSE06, without phonons or spin–orbit coupling", "program": "dft", "known_error": "In our tests on 44 magnetic insulators of 3d metals, HSE06 missed the measured gap, mostly an edge of absorption, by 0.7 eV on average, and was usually too wide."}, "notes": ["Whether the gap is direct is judged in the zone of the magnetic cell, which is twice as large as the crystal's primitive cell and folds its bands.", "The remaining notes are on the crystal's structure and ground state.", "r²SCAN binds monovalent Cu in oxides too weakly against divalent Cu and the metal, by about 0.1 eV for each Cu atom in our test against measurement. So it makes Cu₂O unstable against CuO and Cu, though the real one is stable.", "r²SCAN+U can choose the wrong magnetic order, or give one to a crystal that really has none."], "structure": {"cell": {"a": 5.419, "b": 5.519, "c": 9.664}, "sites": [["Li", "4e", 0, 0.25, 0.6452], ["Cu", "4c", 0.25, 0.25, 0.25], ["Fe", "4a", 0, 0, 0], ["O", "8h", 0, 0.0297, 0.2236], ["O", "8i", 0.2257, 0.25, 0.9892]], "relaxed_in": "r²SCAN+U (U = 2.5 eV on Fe)", "starting_structure": "a calculated one from the Materials Project"}, "values": {"band_gap_eV": 2.43, "gap_type": "indirect", "least_direct_gap_eV": 2.47, "sizes_of_the_largest_moments_within_atomic_spheres_μB": {"Fe": 3.26}}, "ground_state": {"method": "r²SCAN+U", "program": "dft", "energy_above_hull_meV_per_atom": 58, "band_gap_eV": 1.05, "magnetic_order": "antiferromagnetic"}, "run_times": {"this_property": ["HSE06 single point with band energies (28 atoms, 30 k-points, bands at 6 k-points, spin-polarised): 1.9 min on 16 vCPUs (Intel Xeon)."]}}